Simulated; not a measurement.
{"formula": "Ge5Te4Se", "space_group": "C2/m", "property": "effective masses", "method": {"name": "r²SCAN+rVV10 without spin–orbit coupling or phonons, as the bare bands' conductivity masses, averaged over each edge's carriers at 300 K", "program": "The DFT code and BoltzTraP2 26.3.1", "known_error": "Our tests don't cover masses that fail their checks, or that are from a gap under 0.1 eV."}, "notes": ["The remaining notes are on the crystal's structure and ground state.", "With spin–orbit coupling a gap in r²SCAN+rVV10 is usually too narrow, so it needn't be nearer the real one than the gap without."], "caution": "Some of these results are doubtful; see the notes after them.", "values": {"electron_mass_mₑ": null, "hole_mass_mₑ": null}, "structure": {"cell": {"a": 13.752, "b": 4.152, "c": 10.154, "beta": 119.47}, "sites": [["Ge", "2a", 0, 0, 0], ["Ge", "4i", 0.1961, 0, 0.7915], ["Ge", "4i", 0.4053, 0, 0.5943], ["Te", "4i", 0.1962, 0, 0.3038], ["Te", "4i", 0.3963, 0, 0.0964], ["Se", "2c", 0, 0, 0.5]], "relaxed_in": "r²SCAN+rVV10", "starting_structure": "a calculated one from the Alexandria database"}, "ground_state": {"method": "r²SCAN+rVV10", "program": "dft", "energy_above_hull_meV_per_atom": 61, "magnetic_order": "none"}, "notes_on_the_results": {"notes": ["Carrier masses, by BoltzTraP2 on the DFT code's bands in r²SCAN+rVV10 without spin–orbit coupling, whose gap is 0.13 eV. They are averaged over the carriers in all of a band edge's valleys at 300 K, with one relaxation time. Below, k is in the reciprocal axes of the conventional cell. The figures in these notes are only a guide, and aren't given as values.", "Electrons, whose edge lies at the zone-boundary point k = (1, 0, −0.5): 0.10 mₑ along b and 0.12 across that direction, with a harmonic mean of 0.12. Their density-of-states mass, with all bands and valleys, is 0.86 mₑ. At the edge's own wavevector, the next band lies 0.01 eV higher. Among the states within 0.1 eV of the edge, that vertical distance falls to zero.", "Holes, whose edge lies at the zone-boundary point k = (1, 0, −0.5): 0.021 mₑ along b, 0.027 at 10° from the normal to the bc plane and 0.038 at 10° from c, with a harmonic mean of 0.027. Their density-of-states mass, with all bands and valleys, is 0.057 mₑ. At the edge's own wavevector, the next band lies 0.53 eV lower. Among the states within 0.1 eV of the edge, that vertical distance falls to about 0.21 eV.", "The interpolation failed our checks on a uniform k-mesh of 216 points, so these masses are from one of 1,701, with any finer points near the band edges.", "These masses aren't settled, since they fail our usual checks: the holes' interpolated slopes are too far from the calculated ones.", "The remaining notes are on the crystal's structure and ground state.", "In r²SCAN+rVV10, a gap as narrow as this crystal's is often half the real one, or less."]}, "run_times": {"this_property": ["r²SCAN+rVV10 single point with band energies, 22 runs (10 atoms, 108 k-points): from 9 s (bands at 67 k-points) to 77 s (bands at 1,527 k-points) on 16 vCPUs (AMD EPYC), summing to 12 min.", "r²SCAN+rVV10 single point with band energies, 2 runs (10 atoms, 108 k-points, bands at 1 k-point): 14 to 15 s each on 4 vCPUs (AMD EPYC).", "BoltzTraP2, band interpolation and Boltzmann transport (10 atoms, 6 bands, 574 irreducible k-points): 7 s on 4 vCPUs (AMD EPYC).", "BoltzTraP2, band interpolation and Boltzmann transport, 2 runs (10 atoms, 6 bands): 29 s (1,679 irreducible k-points) and 2.2 min (4,764 irreducible k-points) on 32 vCPUs (Intel Xeon).", "Together these used 4.7 vCPU-hours."]}}